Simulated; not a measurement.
{"material": "amorphous SiO₂/largely crystalline HfO₂ with an oxide layer of Gd", "family": "dipole layers between amorphous silica and largely crystalline hafnia", "design": {"dopant": "Gd", "codopant": null, "share": 50}, "added_cations_1e14_per_cm2": {"Gd": 7.26}, "method": "Learned potentials made this structure. NEP89 quenched the two films, and PET-MAD relaxed them, and then, with every mass set to 25 u, melted the middle of the stack at 5000 K, held it at 3200 K for 4.5 ps, cooled it to 1400 K in 9 ps and then to 100 K, and relaxed it. r²SCAN in VASP at 420 eV (PAW, Γ point, dipole correction) then relaxed it for up to 12 steps, towards 0.12 eV/Å. Atoms tagged 0 stayed where the potentials put them, and those tagged 2 moved as one body. A threshold shift is the vacuum step of a blank, which is the same stack with a layer of HfO₂, less this stack's. The learned potential is poor for open 4f shells, so it melted Y in place of Gd, and only the DFT relaxation tells the two apart. There Gd is trivalent, with its 4f electrons held in the core, so their levels are left out of the gap. Our DFT code has no PAW file of Eu, Gd or Yb with 4f in the core, so VASP calculated these cells. The undoped ones are our DFT code's.", "check_against_measurements": "This method missed its check: for six elements, differences between mean shifts were 0.32 V off, where 0.25 was allowed and predicting no change gives 0.44. That supports a large change's direction, and not its size. The other quantities are unchecked. Measured with Gd alone, in other stacks: about −0.35 V from a cap of unknown dose, though +0.11 V without the gate's silicon overlayer (Caraveo-Frescas et al., Applied Physics Letters, 2012).", "limits": "There is no silicon channel, gate metal or fixed charge, and the layer was put at the interface by hand. The potentials have no explicit long-range electrostatics. PET-MAD's energies favour large dipoles more than r²SCAN's do, so it probably exaggerates differences between layers. The slab's free faces can set its gap. The melt's height is fixed by an assumed volume for each oxide, which the added thickness mostly repeats.", "note": "This is one small glass. Its step scatters from glass to glass by 0.6 to 1.2 V, depending on the layer, so only the mean of many is a prediction. A state's shares are of its weight inside VASP's PAW spheres, and another division would give other shares.", "zero_of_the_shifts": "The blank only adds HfO₂ to HfO₂, which should shift nothing, yet its vacuum step lies 0.26 ± 0.05 V from that of the stack with no layer, for an unknown cause. So the zero of these shifts is unsure by about that much, and those from the blank were mostly more negative than the measured ones.", "threshold_shift_of_all_cells_V": {"mean": -0.396, "standard_error": 0.07, "cells": 127, "mean_from_the_stack_with_no_layer": -0.132}, "r2SCAN": {"vacuum_step_hafnia_less_silica_eV": -0.523, "slab_gap_eV": 2.981, "highest_filled_state_shares": {"O": 0.89, "Si": 0.0, "Hf": 0.01, "Gd": 0.09}, "lowest_empty_state_shares": {"O": 0.46, "Si": 0.52, "Hf": 0.0, "Gd": 0.02}, "threshold_shift_V": -1.002, "largest_force_left_eV_per_angstrom": 1.078, "dopants": {"Gd": {"effective_coordination_number": 5.28, "oxygen_bond_angstrom": 2.3, "share_of_its_oxygens_on_Si": 0.38, "share_of_its_oxygens_on_Hf": 0.52}}, "Si_O_Si_bridges": 42, "oxygens_on_one_Si": 10, "O_O_bonds": 0}, "structure_from_the_learned_potentials": {"cell_angstrom": [10.5, 10.5, 29.0], "elements": "O Si Si O O O Si O O O O Si O Si Si O Si Si O O O Si Si O O O O O O O O O Si O O O Si Si O O O Si O O O O Si O Si O Si O O O O Si O O Si Si O O Si Si O O Si O Si O O O Hf O O Hf O O Hf O O O Hf Hf Hf O O Hf O O Hf O O Hf O O O Hf O O O O O O Hf Hf O O O O O O O O O O O Hf Hf O O O O O O Hf Hf O O Hf O O Hf Hf Hf O O O O Hf O Hf Hf Hf Gd O O O Gd O O O Gd O O Gd O Gd O Gd Gd Gd O O", "tags": "11011110011110101111101110110111100101000000001100000110011111001001000012212211222112212211122211111112211121121222122111212212221122222111122111111111111111111111", "positions_angstrom": [[1.451, 2.4, 9.177], [2.728, 8.525, 8.63], [0.545, 3.571, 8.663], [3.924, 1.967, 8.914], [0.235, 4.615, 9.815], [8.553, 1.839, 9.679], [5.767, 1.067, 11.948], [4.433, 6.752, 5.076], [5.133, 9.379, 5.572], [8.194, 9.845, 10.373], [4.869, 5.549, 9.286], [9.604, 5.377, 10.681], [8.226, 8.179, 12.498], [8.955, 9.348, 6.713], [5.312, 9.211, 13.799], [5.259, 4.156, 5.132], [0.612, 6.055, 13.338], [8.15, 9.671, 12.035], [1.742, 7.257, 13.338], [5.388, 0.506, 10.459], [8.759, 4.101, 11.286], [8.358, 6.497, 7.966], [2.178, 8.808, 13.249], [6.959, 2.155, 11.742], [3.138, 3.596, 10.995], [4.256, 7.725, 7.514], [8.842, 6.346, 9.541], [7.154, 7.751, 16.54], [6.817, 6.023, 7.89], [4.73, 1.681, 12.993], [5.917, 7.763, 14.099], [6.361, 10.091, 12.582], [4.603, 0.53, 9.075], [9.848, 2.943, 7.689], [9.446, 10.3, 7.927], [5.392, 10.246, 15.046], [4.066, 5.213, 5.51], [2.811, 2.375, 10.054], [5.896, 3.523, 7.542], [5.955, 1.586, 5.617], [10.474, 4.151, 5.4], [6.244, 3.152, 5.997], [1.408, 8.662, 7.75], [2.59, 8.597, 5.509], [10.284, 9.016, 5.787], [8.441, 7.936, 7.287], [7.82, 2.952, 10.626], [2.624, 1.02, 10.925], [6.064, 0.06, 6.231], [7.864, 3.404, 5.81], [1.165, 8.214, 6.217], [2.559, 4.74, 5.063], [1.379, 4.453, 7.566], [0.144, 0.371, 10.295], [1.496, 9.431, 11.91], [1.242, 4.994, 6.014], [0.971, 6.608, 6.046], [2.743, 7.042, 9.253], [1.201, 0.5, 11.558], [9.213, 0.33, 9.545], [3.814, 9.04, 13.172], [6.849, 3.931, 9.769], [9.262, 3.897, 6.474], [3.867, 6.323, 8.303], [3.484, 9.782, 9.117], [5.434, 0.229, 7.73], [4.122, 8.143, 5.915], [9.041, 0.296, 12.695], [6.134, 4.733, 8.604], [9.126, 5.378, 7.116], [7.634, 10.082, 6.074], [3.843, 5.244, 7.109], [3.957, 2.049, 18.443], [5.532, 7.642, 22.121], [5.531, 10.365, 21.927], [0.053, 1.878, 17.757], [9.032, 7.641, 22.119], [7.284, 5.155, 23.882], [0.291, 7.563, 18.713], [7.272, 3.729, 19.958], [9.034, 10.364, 21.928], [0.281, 2.714, 23.932], [9.032, 3.862, 23.509], [9.088, 4.734, 19.675], [7.234, 2.235, 18.485], [3.781, 5.156, 23.882], [9.03, 2.391, 22.119], [3.773, 7.558, 18.433], [3.781, 7.964, 23.934], [7.282, 2.714, 23.937], [9.035, 10.106, 19.852], [8.811, 0.786, 18.167], [0.211, 6.218, 20.286], [9.033, 9.111, 23.511], [0.282, 7.963, 23.934], [0.283, 10.406, 23.884], [5.611, 0.777, 18.325], [1.999, 4.954, 19.83], [5.43, 6.111, 18.1], [1.881, 8.869, 18.183], [7.281, 6.189, 20.144], [5.611, 8.662, 18.366], [0.181, 0.958, 20.23], [0.281, 5.156, 23.882], [2.033, 3.861, 23.509], [7.306, 7.498, 18.529], [3.851, 6.227, 20.251], [3.691, 9.028, 19.923], [7.282, 10.404, 23.884], [3.847, 1.015, 20.272], [3.691, 1.582, 16.47], [9.034, 5.115, 21.925], [4.387, 4.18, 14.698], [2.033, 10.364, 21.927], [5.533, 5.116, 21.926], [5.533, 2.39, 22.122], [7.305, 1.014, 20.272], [5.533, 3.862, 23.509], [7.282, 6.526, 22.408], [9.208, 6.054, 18.106], [3.572, 3.744, 19.574], [1.978, 6.288, 18.334], [2.033, 2.39, 22.119], [8.664, 9.643, 15.17], [3.782, 2.714, 23.935], [3.782, 1.275, 22.41], [5.496, 4.843, 19.685], [7.283, 7.963, 23.936], [2.031, 5.115, 21.926], [2.032, 9.111, 23.51], [0.479, 3.754, 19.313], [7.328, 8.95, 20.096], [0.281, 6.526, 22.408], [5.533, 9.112, 23.511], [0.281, 1.275, 22.409], [2.032, 7.642, 22.118], [3.782, 10.405, 23.885], [10.275, 2.701, 15.941], [5.535, 3.382, 18.13], [1.951, 10.244, 19.84], [2.037, 1.256, 18.444], [7.281, 1.276, 22.41], [3.782, 6.526, 22.408], [5.544, 10.011, 19.894], [5.335, 6.162, 15.646], [3.775, 7.86, 16.48], [9.077, 8.622, 18.319], [10.262, 6.177, 11.902], [9.165, 4.632, 16.11], [8.863, 3.418, 18.044], [1.606, 9.664, 14.496], [7.354, 5.356, 15.332], [7.141, 10.073, 16.52], [10.069, 6.208, 14.605], [1.055, 1.491, 12.838], [10.209, 0.639, 14.576], [0.562, 0.334, 16.616], [5.323, 2.267, 15.202], [0.308, 8.928, 20.174], [2.606, 10.03, 16.371], [8.214, 7.53, 14.555], [2.851, 3.263, 13.11], [7.087, 1.858, 16.383], [1.351, 4.653, 13.436]]}, "structure_after_r2SCAN": {"cell_angstrom": [10.5, 10.5, 29.0], "elements": "O Si Si O O O Si O O O O Si O Si Si O Si Si O O O Si Si O O O O O O O O O Si O O O Si Si O O O Si O O O O Si O Si O Si O O O O Si O O Si Si O O Si Si O O Si O Si O O O Hf O O Hf O O Hf O O O Hf Hf Hf O O Hf O O Hf O O Hf O O O Hf O O O O O O Hf Hf O O O O O O O O O O O Hf Hf O O O O O O Hf Hf O O Hf O O Hf Hf Hf O O O O Hf O Hf Hf Hf Gd O O O Gd O O O Gd O O Gd O Gd O Gd Gd Gd O O", "tags": "11011110011110101111101110110111100101000000001100000110011111001001000012212211222112212211122211111112211121121222122111212212221122222111122111111111111111111111", "positions_angstrom": [[1.392, 2.384, 9.237], [2.36, 8.538, 9.061], [0.545, 3.571, 8.663], [3.85, 1.916, 8.79], [0.204, 4.6, 9.821], [8.6, 1.777, 9.702], [5.806, 0.796, 11.79], [4.433, 6.752, 5.076], [5.133, 9.379, 5.572], [8.077, 9.709, 10.055], [4.861, 5.525, 9.29], [9.51, 5.281, 10.659], [8.116, 7.756, 11.872], [8.955, 9.348, 6.713], [5.378, 8.641, 13.284], [5.259, 4.156, 5.132], [0.754, 5.628, 13.166], [8.049, 9.301, 11.66], [1.961, 6.697, 12.745], [5.371, 0.424, 10.304], [8.709, 3.989, 11.28], [8.358, 6.497, 7.966], [2.361, 8.251, 12.576], [6.935, 1.966, 11.692], [3.209, 3.444, 11.006], [4.256, 7.725, 7.514], [8.822, 6.292, 9.542], [7.257, 6.813, 15.913], [6.817, 6.023, 7.89], [4.745, 1.218, 12.887], [5.99, 7.189, 13.501], [6.392, 9.727, 12.241], [4.504, 0.463, 8.982], [9.848, 2.943, 7.689], [9.446, 10.3, 7.927], [5.311, 9.532, 14.627], [4.066, 5.213, 5.51], [2.82, 2.319, 9.985], [5.896, 3.523, 7.542], [5.955, 1.586, 5.617], [10.474, 4.151, 5.4], [6.244, 3.152, 5.997], [1.408, 8.662, 7.75], [2.59, 8.597, 5.509], [10.284, 9.016, 5.787], [8.441, 7.936, 7.287], [7.768, 2.85, 10.607], [2.67, 0.906, 10.799], [6.064, 0.06, 6.231], [7.864, 3.404, 5.81], [1.165, 8.214, 6.217], [2.559, 4.74, 5.063], [1.379, 4.453, 7.566], [0.168, 0.123, 10.116], [1.81, 8.953, 11.112], [1.242, 4.994, 6.014], [0.971, 6.608, 6.046], [2.694, 6.963, 9.3], [1.31, 0.132, 11.258], [9.176, 0.257, 9.474], [3.961, 8.518, 12.465], [6.829, 3.859, 9.752], [9.262, 3.897, 6.474], [3.867, 6.323, 8.303], [3.415, 9.73, 9.044], [5.434, 0.229, 7.73], [4.122, 8.143, 5.915], [8.959, -0.121, 12.372], [6.134, 4.733, 8.604], [9.126, 5.378, 7.116], [7.634, 10.082, 6.074], [3.843, 5.244, 7.109], [3.992, 1.162, 17.88], [5.58, 6.653, 21.452], [5.579, 9.376, 21.258], [0.14, 1.012, 17.334], [9.08, 6.652, 21.45], [7.332, 4.166, 23.213], [0.336, 6.636, 18.04], [7.267, 2.803, 19.336], [9.082, 9.376, 21.259], [0.329, 1.726, 23.263], [9.08, 2.873, 22.84], [9.098, 3.824, 19.078], [7.313, 1.317, 17.88], [3.829, 4.167, 23.213], [9.078, 1.402, 21.45], [3.799, 6.662, 17.791], [3.829, 6.975, 23.265], [7.329, 1.725, 23.269], [9.082, 9.138, 19.201], [8.868, -0.116, 17.594], [0.272, 5.266, 19.623], [9.081, 8.123, 22.842], [0.33, 6.975, 23.265], [0.33, 9.417, 23.216], [5.631, -0.104, 17.661], [2.05, 4.041, 19.176], [5.507, 5.225, 17.467], [1.935, 7.932, 17.538], [7.363, 5.243, 19.494], [5.668, 7.747, 17.734], [0.222, 0.005, 19.55], [0.329, 4.167, 23.213], [2.08, 2.872, 22.84], [7.349, 6.568, 17.901], [3.893, 5.298, 19.585], [3.743, 8.096, 19.268], [7.33, 9.415, 23.216], [3.923, 0.059, 19.646], [3.617, 0.938, 15.902], [9.081, 4.126, 21.256], [4.386, 3.637, 14.395], [2.08, 9.375, 21.258], [5.58, 4.127, 21.257], [5.58, 1.402, 21.453], [7.329, 0.053, 19.624], [5.58, 2.873, 22.84], [7.329, 5.538, 21.74], [9.253, 5.146, 17.52], [3.655, 2.85, 18.933], [2.026, 5.372, 17.68], [2.08, 1.401, 21.451], [8.663, 8.818, 14.598], [3.83, 1.726, 23.266], [3.829, 0.286, 21.741], [5.537, 3.926, 19.015], [7.33, 6.974, 23.267], [2.079, 4.126, 21.257], [2.08, 8.122, 22.841], [0.588, 2.797, 18.67], [7.375, 8.006, 19.435], [0.329, 5.537, 21.739], [5.581, 8.123, 22.842], [0.328, 0.287, 21.74], [2.079, 6.653, 21.449], [3.83, 9.416, 23.217], [10.503, 1.912, 15.528], [5.607, 2.469, 17.406], [2.004, 9.259, 19.194], [2.134, 0.308, 17.887], [7.329, 0.287, 21.742], [3.829, 5.538, 21.739], [5.595, 9.095, 19.23], [5.457, 5.502, 15.036], [3.854, 7.054, 15.861], [9.124, 7.698, 17.672], [10.114, 5.984, 11.978], [9.39, 3.889, 15.538], [8.931, 2.519, 17.509], [1.7, 9.043, 13.804], [7.574, 4.525, 14.643], [7.124, 9.153, 15.994], [10.386, 5.864, 14.54], [1.083, 0.849, 12.672], [10.17, -0.026, 14.24], [0.613, -0.549, 16.168], [5.45, 1.761, 15.006], [0.357, 7.971, 19.509], [2.697, 9.267, 15.774], [8.337, 6.762, 13.835], [2.868, 2.726, 13.054], [7.341, 0.979, 15.799], [1.266, 4.133, 13.19]]}, "run_times": ["melt and quench of 2 cells with the learned potential PET-MAD, 64 runs (164 atoms): 2,354 to 4,982 s each on 4 vCPUs (AMD EPYC, Intel Xeon).", "r²SCAN relaxation in VASP, 128 runs (164 atoms): 1,077 to 14,718 s each on 16 vCPUs (AMD EPYC, Intel Xeon).", "HSE06 single point in VASP, 4 runs (164 atoms): 1,086 to 1,858 s each on 16 vCPUs (AMD EPYC)."]}